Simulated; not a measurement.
{"formula": "Ba2HfSe3S", "space_group": "Immm", "property": "large polarons", "method": {"name": "r²SCAN+rVV10, by Fröhlich's model and Feynman's solution of it, from the band masses, the Born charges and the vibrations at Γ, with the response to a field in r²SCAN", "program": "dft", "known_error": "In our tests on six simple semiconductors and halides, the electrons' coupling lay within 20% of the value that follows from measurements in five (listed by Devreese, arXiv:cond-mat/0004497) and was half of it in CuCl (whose measured phonon we took from memory), and holes, edges of d or f bands and compounds of Pb, Bi or Po weren't tested."}, "notes": ["Spin–orbit coupling is left out. Where an edge is made of the levels of Hf or Se, other than s levels, it can change that carrier's mass severalfold, and the other values change with the mass.", "Masses are in electron masses, at the polar phonons' energy from each band edge, and α is the Fröhlich coupling. The model leaves out short-range forces, which can trap a carrier whatever its α.", "Here k is in the reciprocal vectors of the cell that is given."], "caution": "Some of these results are doubtful; see the notes after them.", "structure": {"cell": {"a": 4.93, "b": 5.135, "c": 16.386}, "sites": [["Ba", "4i", 0, 0, 0.3592], ["Hf", "2a", 0, 0, 0], ["Se", "2d", 0.5, 0, 0.5], ["Se", "4i", 0, 0, 0.1641], ["S", "2b", 0, 0.5, 0.5]], "relaxed_in": "r²SCAN+rVV10", "starting_structure": "a calculated one from the Alexandria database"}, "values": {"electron_frohlich_coupling": 1.57, "electron_polaron_binding_meV": 40, "electron_polaron_mass_m_e": 0.43, "hole_frohlich_coupling": 2.68, "hole_polaron_binding_meV": 69, "hole_polaron_mass_m_e": 1.8, "mean_longitudinal_polar_phonon_meV": 25}, "ground_state": {"method": "r²SCAN+rVV10", "program": "dft", "energy_above_hull_meV_per_atom": 24, "magnetic_order": "none"}, "notes_on_the_results": {"notes": ["ε∞ is 6.89 and ε₀ is 30.0, and 1/ε∞ − 1/ε₀, as a mean over directions, is 0.110. The longitudinal polar modes that screen most lie between 15 and 48 meV. One mean stands for them only roughly.", "Electrons, at Γ: the conductivity mass is 0.27, and α uses ⟨√m⟩² = 0.37. Summed over the polar modes, α is 1.57, and with a mean phonon of 25 meV the length √(ħ/2mω) is 20.4 Å. The polaron is bound by 40.0 meV, and its mass is 0.43. With the band's anisotropy, the coupling is taken to add to the polaron's mass as α = 2.36 would in a round band. By direction and band, the masses run from about 0.16 to 8.4 or more, so one mass stands for them only roughly.", "Holes, at the zone-boundary point k = (0.5, 0.5, 0): the conductivity mass is 0.82, and α uses ⟨√m⟩² = 1.0. Summed over the polar modes, α is 2.68, and with a mean phonon of 25 meV the length √(ħ/2mω) is 12.3 Å. The polaron is bound by 69.3 meV, and its mass is 1.8. With the band's anisotropy, the coupling is taken to add to the polaron's mass as α = 3.47 would in a round band. By direction and band, the masses run from about 0.44 to 5.0 or more, so one mass stands for them only roughly. Another valley at Γ, 0.06 eV further from the gap, is left out.", "With so narrow a calculated gap, ε∞ and a light band's mass can be far off, and the polarons' values with them.", "The remaining notes are on the crystal's structure and ground state.", "At its size, the gap in r²SCAN+rVV10 is typically 20 to 40% too narrow, by our tests, and can be under half the real one."]}, "run_times": {"this_property": ["r²SCAN+rVV10 finite-difference Γ-point phonons with their ground state (7 atoms, 144 k-points): 58 s on 16 vCPUs (AMD EPYC).", "r²SCAN DFPT permittivity and Born charges with their ground state (7 atoms, 144 k-points, 576-point k-mesh for the density and further k-points of its own for the field's response): 47 s on 16 vCPUs (AMD EPYC).", "r²SCAN+rVV10 single point with band energies, 4 runs (7 atoms, 144 k-points): from 13 s (bands at 14 k-points) to 20 s (bands at 56 k-points) on 4 vCPUs (AMD EPYC), summing to 63 s.", "r²SCAN+rVV10 single point with band energies (7 atoms, 144 k-points, bands at 91 k-points): 10 s on 16 vCPUs (AMD EPYC).", "Together these used 35 vCPU-minutes."]}}